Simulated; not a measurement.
{"material": "amorphous SiO₂/largely crystalline HfO₂ with an oxide layer of 50% Al and 50% Ge", "family": "dipole layers between amorphous silica and largely crystalline hafnia", "design": {"dopant": "Ge", "codopant": "Al", "share": 50}, "added_cations_1e14_per_cm2": {"Al": 3.63, "Ge": 3.63}, "method": "Learned potentials made this structure. NEP89 quenched the two films, and PET-MAD relaxed them, and then, with every mass set to 25 u, melted the middle of the stack at 5000 K, held it at 3200 K for 4.5 ps, cooled it to 1400 K in 9 ps and then to 100 K, and relaxed it. r²SCAN at 500 eV (PAW, Γ point, dipole correction) then relaxed it for up to 12 steps, towards 0.12 eV/Å. Atoms tagged 0 stayed where the potentials put them, and those tagged 2 moved as one body. The undoped stacks' and crystalline oxides' values were calculated beforehand in the DFT code, with the same PAW files. A threshold shift is the vacuum step of a blank, which is the same stack with a layer of HfO₂, less this stack's.", "check_against_measurements": "This method missed its check: for six elements, differences between mean shifts were 0.32 V off, where 0.25 was allowed and predicting no change gives 0.44. That supports a large change's direction, and not its size. The other quantities are unchecked. Measured with Al alone, in other stacks: +40 mV for each 10¹⁴/cm² (Suarez-Segovia et al., IEEE Electron Device Letters), and +0.12 V for 0.56 nm of its oxide (Zheng et al., IEEE Transactions on Electron Devices, 2022). No measured shift was compared for Ge.", "limits": "There is no silicon channel, gate metal or fixed charge, and the layer was put at the interface by hand. The potentials have no explicit long-range electrostatics. PET-MAD's energies favour large dipoles more than r²SCAN's do, so it probably exaggerates differences between layers. The slab's free faces can set its gap. The melt's height is fixed by an assumed volume for each oxide, which the added thickness mostly repeats.", "note": "This is one small glass. Its step scatters from glass to glass by 0.6 to 1.2 V, depending on the layer, so only the mean of many is a prediction. A state's shares are as the DFT code divides it among the atoms, and another division would give other shares.", "zero_of_the_shifts": "The blank only adds HfO₂ to HfO₂, which should shift nothing, yet its vacuum step lies 0.26 ± 0.05 V from that of the stack with no layer, for an unknown cause. So the zero of these shifts is unsure by about that much, and those from the blank were mostly more negative than the measured ones.", "threshold_shift_of_all_cells_V": {"mean": 0.237, "standard_error": 0.084, "cells": 124, "mean_from_the_stack_with_no_layer": 0.502}, "r2SCAN": {"vacuum_step_hafnia_less_silica_eV": -1.764, "slab_gap_eV": 3.808, "highest_filled_state_shares": {"O": 0.93, "Si": 0.0, "Hf": 0.01, "Ge": 0.0, "Al": 0.05}, "lowest_empty_state_shares": {"O": 0.46, "Si": 0.0, "Hf": 0.47, "Ge": 0.06, "Al": 0.02}, "threshold_shift_V": 0.179, "largest_force_left_eV_per_angstrom": 0.061, "dopants": {"Al": {"effective_coordination_number": 3.83, "oxygen_bond_angstrom": 1.783, "share_of_its_oxygens_on_Si": 0.21, "share_of_its_oxygens_on_Hf": 0.57}, "Ge": {"effective_coordination_number": 4.4, "oxygen_bond_angstrom": 1.788, "share_of_its_oxygens_on_Si": 0.19, "share_of_its_oxygens_on_Hf": 0.62}}, "Si_O_Si_bridges": 44, "oxygens_on_one_Si": 8, "O_O_bonds": 0}, "structure_from_the_learned_potentials": {"cell_angstrom": [10.5, 10.5, 29.0], "elements": "O O Si O O O O Si O O O Si O O O Si O Si Si O O O O O O O Si O Si Si O O O Si O O Si O Si O Si O O O O Si O O Si O Si O O O O Si O O Si O O Si Si O O Si Si O Si Si O O O Hf O Hf O Hf Hf Hf Hf Hf O O O O O Hf O O O O O O O Hf O Hf O Hf O Hf O O Hf O Hf O Hf O O O Hf O O O O Hf O O O O O Hf O Hf Hf O O O Hf O Hf O O O O Hf O Hf O O O O O Ge Ge O O Al Ge O O O O Al Al O Al O O O O O Ge O", "tags": "0111011001111001111101001101100101010000011001100000110001111011000011011112221212222212111212112221222111221211112221221212112112111111222221211111111111111111111111", "positions_angstrom": [[8.967, 6.445, 8.416], [10.265, 0.493, 13.224], [2.484, 2.957, 11.803], [4.955, 6.571, 10.157], [9.405, 0.626, 8.302], [7.093, 5.161, 14.852], [9.311, 5.122, 10.548], [9.169, 3.607, 6.547], [5.308, 5.463, 5.588], [4.352, 5.25, 14.809], [9.398, 8.347, 12.764], [5.842, 4.943, 13.884], [4.214, 8.219, 12.009], [7.286, 8.563, 8.18], [1.901, 3.538, 7.829], [0.911, 0.312, 12.058], [8.497, 10.165, 10.838], [2.036, 4.373, 9.209], [9.64, 10.256, 9.673], [2.922, 9.446, 9.953], [4.008, 9.13, 7.668], [3.626, 4.68, 9.289], [6.119, 5.39, 8.021], [0.86, 5.498, 9.089], [4.272, 0.226, 11.76], [5.613, 3.363, 13.476], [3.455, 10.267, 8.664], [7.762, 1.627, 13.248], [3.314, 9.452, 11.537], [6.698, 5.622, 6.469], [3.082, 10.198, 5.507], [0.416, 0.296, 10.511], [2.336, 0.606, 7.84], [8.17, 8.828, 11.787], [7.866, 4.524, 6.122], [1.875, 1.565, 12.233], [9.377, 0.523, 6.675], [7.292, 7.122, 6.113], [1.704, 3.716, 6.226], [3.676, 7.601, 5.373], [1.979, 0.696, 6.245], [1.89, 9.532, 12.337], [5.733, 6.046, 12.694], [3.804, 6.419, 7.553], [4.608, 0.813, 9.187], [2.921, 5.208, 13.755], [6.242, 1.843, 11.171], [8.884, 2.026, 6.223], [8.414, 7.812, 9.09], [9.402, 3.874, 8.132], [4.685, 5.792, 8.744], [0.396, 0.261, 6.098], [1.632, 3.679, 10.628], [2.563, 3.732, 13.244], [2.661, 4.949, 5.663], [9.754, 5.168, 9.037], [0.123, 4.007, 5.865], [9.52, 2.773, 14.738], [6.738, 2.636, 12.49], [3.244, 5.945, 12.353], [7.884, 7.681, 10.622], [7.172, 8.71, 6.546], [9.375, 1.857, 13.406], [3.902, 2.696, 11.086], [8.358, 9.813, 6.177], [4.127, 9.036, 6.052], [3.829, 6.07, 5.97], [2.122, 2.226, 5.669], [4.58, 6.686, 11.742], [4.764, 1.372, 10.741], [5.762, 9.239, 5.88], [9.771, 8.736, 9.113], [9.169, 0.171, 18.513], [7.44, 6.984, 16.654], [7.979, 4.787, 17.092], [3.775, 9.359, 22.092], [0.273, 5.477, 23.572], [2.022, 1.522, 23.196], [5.429, 0.265, 19.42], [7.27, 4.115, 22.102], [5.506, 5.377, 19.39], [2.023, 6.774, 23.2], [9.013, 5.525, 21.621], [7.275, 7.922, 23.627], [9.01, 0.274, 21.609], [0.272, 7.92, 23.623], [3.656, 9.499, 19.898], [0.272, 4.111, 22.098], [6.946, 1.658, 19.477], [3.072, 7.337, 16.786], [7.146, 9.408, 19.978], [5.525, 8.244, 21.812], [0.026, 0.47, 16.362], [2.022, 5.524, 21.617], [3.691, 6.943, 19.366], [1.006, 6.688, 16.343], [7.27, 2.67, 23.625], [7.272, 9.36, 22.092], [9.019, 2.998, 21.809], [8.915, 8.755, 19.289], [9.022, 8.244, 21.808], [0.271, 9.36, 22.094], [7.267, 0.228, 23.567], [0.45, 4.491, 19.91], [7.134, 2.87, 17.844], [0.245, 9.34, 20.029], [9.018, 1.524, 23.195], [5.521, 2.998, 21.811], [1.889, 0.421, 19.514], [5.524, 5.526, 21.619], [0.514, 1.693, 20.124], [5.038, 1.433, 17.544], [9.517, 5.09, 18.566], [3.824, 1.515, 19.857], [3.774, 0.225, 23.565], [2.024, 2.995, 21.806], [0.273, 2.668, 23.618], [9.138, 1.575, 19.886], [5.52, 0.275, 21.607], [3.773, 7.919, 23.623], [7.16, 4.473, 19.861], [2.023, 8.245, 21.808], [10.491, 4.922, 16.723], [5.524, 6.774, 23.205], [2.922, 4.804, 17.586], [9.111, 4.645, 15.217], [5.52, 1.52, 23.195], [0.753, 8.581, 15.434], [2.123, 1.665, 17.926], [0.264, 0.227, 23.565], [3.651, 2.791, 18.315], [9.037, 3.085, 18.608], [2.108, 5.569, 19.455], [7.758, 1.439, 16.642], [5.7, 0.058, 15.042], [8.477, 6.834, 18.725], [7.269, 5.478, 23.583], [9.021, 6.775, 23.204], [3.769, 2.667, 23.625], [3.773, 4.111, 22.099], [2.019, 0.272, 21.612], [0.772, 6.649, 18.395], [3.772, 5.477, 23.574], [3.783, 4.294, 19.945], [1.957, 9.388, 17.947], [1.478, 10.038, 16.284], [9.188, 4.354, 12.039], [1.874, 5.838, 14.776], [8.524, 9.754, 14.984], [6.768, 9.411, 14.401], [3.503, 8.401, 18.316], [6.536, 7.885, 15.271], [9.653, 5.278, 13.411], [8.267, 8.845, 17.315], [6.907, 9.144, 12.699], [4.622, 0.123, 16.316], [9.648, 8.439, 14.477], [2.976, 0.061, 15.676], [4.097, 5.858, 16.647], [4.856, 9.414, 17.719], [9.378, 6.925, 15.556], [9.893, 2.756, 12.133], [5.386, 3.933, 17.92], [7.476, 4.014, 12.069], [8.795, 0.024, 16.646], [5.603, 6.402, 17.531]]}, "structure_after_r2SCAN": {"cell_angstrom": [10.5, 10.5, 29.0], "elements": "O O Si O O O O Si O O O Si O O O Si O Si Si O O O O O O O Si O Si Si O O O Si O O Si O Si O Si O O O O Si O O Si O Si O O O O Si O O Si O O Si Si O O Si Si O Si Si O O O Hf O Hf O Hf Hf Hf Hf Hf O O O O O Hf O O O O O O O Hf O Hf O Hf O Hf O O Hf O Hf O Hf O O O Hf O O O O Hf O O O O O Hf O Hf Hf O O O Hf O Hf O O O O Hf O Hf O O O O O Ge Ge O O Al Ge O O O O Al Al O Al O O O O O Ge O", "tags": "0111011001111001111101001101100101010000011001100000110001111011000011011112221212222212111212112221222111221211112221221212112112111111222221211111111111111111111111", "positions_angstrom": [[8.967, 6.445, 8.416], [10.224, 0.4, 13.18], [2.434, 2.884, 11.744], [4.906, 6.658, 10.098], [9.405, 0.626, 8.302], [6.978, 5.164, 14.707], [9.277, 5.095, 10.535], [9.169, 3.607, 6.547], [5.308, 5.463, 5.588], [4.231, 5.203, 14.638], [9.303, 8.298, 12.647], [5.732, 4.883, 13.752], [4.158, 8.188, 12.051], [7.286, 8.563, 8.18], [1.901, 3.538, 7.829], [0.887, 0.242, 12.034], [8.437, 10.148, 10.77], [2.03, 4.37, 9.201], [9.619, 10.242, 9.651], [2.925, 9.443, 9.954], [4.008, 9.13, 7.668], [3.618, 4.692, 9.317], [6.119, 5.39, 8.021], [0.86, 5.498, 9.089], [4.263, 0.205, 11.762], [5.555, 3.285, 13.413], [3.455, 10.267, 8.664], [7.698, 1.522, 13.194], [3.298, 9.436, 11.54], [6.698, 5.622, 6.469], [3.082, 10.198, 5.507], [0.395, 0.246, 10.497], [2.336, 0.606, 7.84], [8.083, 8.805, 11.692], [7.866, 4.524, 6.122], [1.846, 1.498, 12.207], [9.377, 0.523, 6.675], [7.292, 7.122, 6.113], [1.704, 3.716, 6.226], [3.676, 7.601, 5.373], [1.979, 0.696, 6.245], [1.867, 9.477, 12.324], [5.641, 5.945, 12.545], [3.804, 6.419, 7.553], [4.608, 0.813, 9.187], [2.806, 5.184, 13.601], [6.228, 1.827, 11.11], [8.884, 2.026, 6.223], [8.414, 7.812, 9.09], [9.402, 3.874, 8.132], [4.685, 5.792, 8.744], [0.396, 0.261, 6.098], [1.589, 3.607, 10.571], [2.476, 3.689, 13.161], [2.661, 4.949, 5.663], [9.754, 5.168, 9.037], [0.123, 4.007, 5.865], [9.449, 2.669, 14.639], [6.707, 2.568, 12.453], [3.14, 5.91, 12.198], [7.82, 7.635, 10.571], [7.172, 8.71, 6.546], [9.312, 1.747, 13.319], [3.872, 2.658, 11.064], [8.358, 9.813, 6.177], [4.127, 9.036, 6.052], [3.829, 6.07, 5.97], [2.122, 2.226, 5.669], [4.497, 6.679, 11.665], [4.748, 1.344, 10.73], [5.762, 9.239, 5.88], [9.774, 8.718, 9.122], [8.883, 0.051, 18.285], [7.201, 6.856, 16.405], [7.756, 4.652, 16.9], [3.479, 9.213, 21.834], [-0.022, 5.332, 23.314], [1.726, 1.376, 22.938], [5.158, 0.158, 19.171], [6.974, 3.969, 21.844], [5.219, 5.262, 19.14], [1.727, 6.628, 22.942], [8.717, 5.379, 21.363], [6.979, 7.776, 23.369], [8.715, 0.128, 21.351], [-0.023, 7.774, 23.365], [3.377, 9.375, 19.663], [-0.023, 3.966, 21.84], [6.661, 1.538, 19.237], [2.868, 7.261, 16.592], [6.848, 9.274, 19.724], [5.23, 8.098, 21.554], [-0.225, 0.369, 16.171], [1.726, 5.378, 21.359], [3.446, 6.824, 19.15], [0.808, 6.602, 16.17], [6.974, 2.524, 23.367], [6.976, 9.215, 21.834], [8.723, 2.852, 21.551], [8.631, 8.624, 19.044], [8.726, 8.098, 21.55], [-0.024, 9.214, 21.836], [6.971, 0.082, 23.309], [0.199, 4.36, 19.666], [6.853, 2.772, 17.618], [-0.039, 9.217, 19.777], [8.722, 1.378, 22.937], [5.225, 2.852, 21.553], [1.605, 0.317, 19.265], [5.228, 5.38, 21.361], [0.22, 1.558, 19.893], [4.774, 1.332, 17.293], [9.242, 4.97, 18.374], [3.536, 1.403, 19.588], [3.478, 0.079, 23.307], [1.728, 2.849, 21.548], [-0.023, 2.522, 23.36], [8.846, 1.453, 19.655], [5.224, 0.129, 21.349], [3.477, 7.773, 23.365], [6.856, 4.33, 19.616], [1.727, 8.099, 21.55], [10.304, 4.822, 16.571], [5.228, 6.628, 22.947], [2.658, 4.733, 17.338], [8.971, 4.518, 15.081], [5.225, 1.374, 22.937], [0.553, 8.493, 15.262], [1.828, 1.558, 17.674], [-0.031, 0.081, 23.307], [3.367, 2.671, 18.04], [8.751, 2.976, 18.418], [1.843, 5.461, 19.222], [7.512, 1.356, 16.417], [5.483, -0.037, 14.829], [8.194, 6.703, 18.522], [6.974, 5.332, 23.325], [8.726, 6.629, 22.946], [3.474, 2.521, 23.367], [3.477, 3.965, 21.841], [1.724, 0.126, 21.354], [0.531, 6.594, 18.208], [3.477, 5.331, 23.316], [3.498, 4.157, 19.692], [1.71, 9.289, 17.715], [1.245, 9.976, 16.07], [9.19, 4.247, 11.977], [1.759, 5.806, 14.616], [8.31, 9.657, 14.797], [6.56, 9.322, 14.219], [3.255, 8.298, 18.098], [6.311, 7.78, 15.035], [9.677, 5.16, 13.346], [8.002, 8.722, 17.086], [6.777, 9.102, 12.532], [4.383, 0.015, 16.078], [9.461, 8.346, 14.354], [2.74, -0.02, 15.441], [3.869, 5.767, 16.438], [4.604, 9.324, 17.495], [9.194, 6.829, 15.406], [9.826, 2.623, 12.026], [5.101, 3.842, 17.649], [7.472, 3.948, 12.096], [8.541, -0.069, 16.443], [5.372, 6.307, 17.309]]}, "run_times": ["melt and quench of 2 cells with the learned potential PET-MAD, 64 runs (166 atoms): 2,075 to 5,449 s each on 4 vCPUs (AMD EPYC, Intel Xeon).", "r²SCAN relaxation, 128 runs (166 atoms): 101 to 726 s each on 16 vCPUs (AMD EPYC, Intel Xeon).", "HSE06 single point, 4 runs (166 atoms): 355 to 490 s each on 16 vCPUs (AMD EPYC)."]}